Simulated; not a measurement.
{"formula": "Rb2PbZnI6", "space_group": "R3", "property": "relaxed structure and formation energy", "method": {"name": "r²SCAN+rVV10", "program": "dft"}, "notes": ["The values with spin–orbit coupling rest on a further run, with no atom moved. All the others leave it out. In our tests on four compounds of Pb, formation energies lay 0.12 eV per atom below measured enthalpies on average without the coupling, and 0.03 below with it.", "The hull is built from a list of measured and predicted phases of these elements, in the same method. Most of those were relaxed by a learned potential and then loosely by DFT, which in a few left the potential's cell as it was.", "Without spin–orbit coupling, which lowers free atoms of Tl, Pb, Bi and Po, the cohesive energy is too high.", "A label such as Rb1 counts that element's sites, in the structure's order.", "The formation energy is relative to bcc Rb, fcc Pb, hcp Zn and solid I₂.", "Our list of phases has no other structure of this formula, so none was compared.", "Without spin–orbit coupling, the gap in r²SCAN+rVV10 of a halide of Tl or Pb is typically about 10% too narrow.", "With spin–orbit coupling a gap in r²SCAN+rVV10 is usually too narrow, so it needn't be nearer the real one than the gap without."], "caution": "Some of these results are doubtful; see the notes after them.", "structure": {"cell": {"a": 8.474, "c": 21.823}, "sites": [["Rb", "3a", 0, 0, 0], ["Rb", "3a", 0, 0, 0.4858], ["Pb", "3a", 0, 0, 0.7272], ["Zn", "3a", 0, 0, 0.2674], ["I", "9b", -0.0123, 0.5735, 0.4614], ["I", "9b", 0.0041, 0.4204, 0.9511]], "relaxed_in": "r²SCAN+rVV10", "before_relaxation": {"source": "a calculated one from the Alexandria database", "space_group": "R3", "cell": {"a": 8.58, "c": 25.135}, "sites": [["Rb", "3a", 0, 0, 0], ["Rb", "3a", 0, 0, 0.4868], ["Pb", "3a", 0, 0, 0.7097], ["Zn", "3a", 0, 0, 0.2667], ["I", "9b", 0.0002, 0.6005, 0.436], ["I", "9b", 0.0076, 0.4087, 0.9359]]}}, "values": {"formation_energy_eV_per_atom": -1.038, "energy_above_hull_meV_per_atom": 94, "cohesive_energy_eV_per_atom": 2.55, "band_gap_eV": 2.52, "gap_is_direct": false, "least_direct_gap_eV": 2.65, "density_g_per_cm3": 4.42, "volume_Å3_per_atom": 45.23, "magnetic_order": "none", "formation_energy_with_spin_orbit_eV_per_atom": -1.007, "band_gap_with_spin_orbit_eV": 2.29, "least_direct_gap_with_spin_orbit_eV": 2.4, "dimensions_of_bonding": 3, "is_polar": true, "nearest_neighbours_Å": {"Zn–I": 2.54, "Pb–I": 3.01, "Rb–I": 3.6}, "neighbours": {"Rb1": "6 I (3 at 3.70 and 3 at 3.72 Å)", "Rb2": "6 I (3 at 3.60 and 3 at 3.86 Å)", "Pb": "6 I (3 at 3.01 and 3 at 3.51 Å)", "Zn": "3 I at 2.54 Å [ZnI₃, with angles of 118°]", "I1": "1 Pb at 3.01 Å and 2 Rb at 3.60 and 3.72 Å", "I2": "1 Zn at 2.54 Å, 1 Pb at 3.51 Å and 2 Rb at 3.70 and 3.86 Å"}, "lowest_mixture_of_other_formulas": [{"formula": "RbPbI3", "space_group": "Pnma", "share_of_atoms": 0.5, "formation_energy_eV_per_atom": -1.152, "structure_is_from": "the Materials Project"}, {"formula": "Rb2ZnI4", "space_group": "P2_1/m", "share_of_atoms": 0.35, "formation_energy_eV_per_atom": -1.3, "structure_is_from": "the Materials Project"}, {"formula": "ZnI2", "space_group": "I4_1/acd", "share_of_atoms": 0.15, "formation_energy_eV_per_atom": -0.673, "structure_is_from": "the Materials Project"}], "energy_above_that_mixture_meV_per_atom": 94}, "notes_on_the_results": {"notes": ["DFT reaches this structure both by itself and after a learned potential has taken the relaxation's first steps. No distortion of lower symmetry was looked for, except any that an order of spins or orbitals brings, so the crystal may be unstable against one.", "The crystal's relaxation moved far from the starting structure.", "Through its 6 I, Pb shares corners with 3 Zn. Through its 3 I, Zn shares corners with 3 Pb. That count leaves out Rb.", "No moments survive from a start with parallel spins.", "The band gap is indirect, from the zone-boundary point k = (0, 0.5, 1) to the zone-boundary point k = (0, 0, 1.5). The least direct gap lies at the zone-boundary point k = (0, 0, 1.5). Here k is in the reciprocal axes of the conventional cell."], "on_the_method": {"known_error": "On compounds with a large volume per atom in our tests, it missed measured formation enthalpies by 0.06 eV per atom and volumes by 1.7% on average. Its competing phases and elements may have used any of our builds. Put on one zero, their energies agreed within 0.13 meV per atom in nine of ten, but about one magnetic run in fifty ended in another state."}}, "run_times": {"relaxation_and_ground_state": ["The learned potential PET-MAD, first guess at the structure, which DFT may not use (10 atoms): 18 s on 4 vCPUs (AMD EPYC).", "r²SCAN+rVV10 single point, 3 runs (10 atoms): from 10 s (16 k-points) to 37 s (25 k-points, spin-polarised) on 4 vCPUs (Intel Xeon), summing to 83 s.", "r²SCAN+rVV10 relaxation, 3 runs (10 atoms): from 7 s (3×3×3 k-mesh, 2 steps) to 63 s (25 k-points, 9 steps) on 16 vCPUs (Intel Xeon), summing to 91 s.", "r²SCAN+rVV10 relaxation, 2 runs (10 atoms, 16 k-points): 10 s (2 steps) and 36 s (8 steps) on 4 vCPUs (Intel Xeon).", "r²SCAN+rVV10 single point with band energies, 3 runs (10 atoms, 3×3×3 k-mesh): from 6 s (bands at 28 k-points) to 57 s (bands at 44 k-points) on 16 vCPUs, summing to 81 s.", "r²SCAN+rVV10+SOC single point with band energies, 2 runs (10 atoms, 16 k-points): 18 s (with a search for the band edges over many further k-points) and 22 s (bands at 9 k-points) on 16 vCPUs (Intel Xeon).", "Together these used 66 vCPU-minutes."]}}